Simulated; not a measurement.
{"fragment": "SiH3SiHSiH3", "formula": "Si3H7", "covered_by": "Br*, 8 in the cell, or 6.5 a nm²", "face": "tetragonal MoSi₂(112)", "about": "Part of a network of reactions for the thermal atomic layer deposition of MoSi2 on itself. The slab was cut from the crystal at rev-vdW-DF2's lattice (a = 3.215, c = 7.867 Å), and is 8.3 Å thick, with its lowest 57% of atoms held and Si outermost. In rev-vdW-DF2 it had the lowest surface energy of 19 endings of 9 low-index faces that aren't polar, each in its smallest cell, at chemical potentials midway between those of the film's equilibria with its two neighbouring solids. In rev-vdW-DF2's tests of this slab with Cl, CO and an adatom, a finer k-mesh than the energies' moved an energy of adsorption by up to 0.02 eV (1.8%), a wider cell (where the site was the same) by 0.03 eV (2.3%), and more held layers by 0.09 eV (7.4%), where the percentages are of those energies' mean size. Its outer atoms shift off their symmetric places, in patterns that lie within 0.02 eV a cell of one another. The film is taken to be this form of the crystal, though it may grow in another, or be amorphous.", "method": "Plane-wave PAW DFT in our DFT code. rev-vdW-DF2 made the structures and vibrations, from starts that learned potentials proposed, and r²SCAN+rVV10, optB88-vdW and RPBE are single points on those structures. optB88-vdW is close kin to rev-vdW-DF2, so their agreement shows little. RPBE has no dispersion, so it binds large fragments too weakly, to the slab and to each other. A star marks what is adsorbed. Energies are electronic, with no zero-point energy unless they say so. PET-MAD ran with D3 dispersion. The slab is Mo24Si60, with its lowest 48 atoms held, in a cell of 1.24 nm² by 27.5 Å, with a dipole correction. Its k-mesh is 2×2 shifted for structures and 3×3 for energies, which are extrapolated from a Gaussian smearing of 0.2 eV. Each energy had a search for lower electronic states. rev-vdW-DF2's also tested for a magnet, and the other methods have spin only where it found one. In a bond or a structure the slab's atoms are marked (s) and the layer's (l), and z is from the slab's highest atom under the layer alone. Atoms count as bonded within 1.22 times the sum of their covalent radii plus 0.1 Å, and hollows of different stacking aren't told apart. Wavenumbers are with the slab held still, so by the reduced mass the stretch of a bond to one of its atoms is too low, by up to about half where that atom is much the lighter. The layer is held still too, so the stretch of a heavy atom's bond to one of its light atoms can be several times too low. The layer's copies are spectators, and whatever the equation names is added to them. Every structure has that same count, which stay whole on the slab but are arranged anew, and its energy is taken against the layer alone, as its own search arranged it, which needn't be the lowest way. What is added can squeeze the spectators into the rest of a small cell, which can cost more than on a wide face at this coverage. Only a metal atom that is added, bare or in a complex, may bond to spectators, and not if one of its ligands is their like. Any other bond to one counts as another species, and so as another step. Whether such a layer would form, or last at a process's temperature, isn't tested here.", "the_layer_alone_in_rev-vdW-DF2": {"copies_by_their_bonds": {"Br to 1 Si": 6, "Br to 1 Mo and 1 Si": 2}, "it_rebuilds_the_face": "It moves atoms of the slab by up to about 0.9 Å."}, "known_errors": ["Against 9 binding energies of H, O and small molecules on Ru, Rh and Ir, derived from measurements, the mean absolute error was 0.33 eV (29% of the mean size) in rev-vdW-DF2, 0.49 (43%) in r²SCAN+rVV10, 0.33 (29%) in optB88-vdW and 0.29 (25%) in RPBE. In rev-vdW-DF2, all of them were too strong. RPBE's error is mostly that of NH₃ and two alkanes, which it binds too weakly or not at all. In rev-vdW-DF2, 7 differences between them of over 0.2 eV (0.61 on average) were 25% off, and 100% had the right sign. So rev-vdW-DF2 missed our pass mark (0.2 eV and 25%, with differences under 50% off and 85% right in sign). Trends between faces are barely tested. No measured case had a halogen, a precursor or a large ligand, or was on Mo or a compound.", "That check is of clean faces. Among spectators only two values were checked, water's binding among O on Ru and CO's barrier to burning among O on Rh (with 0.44 of a layer, against the measured 0.5), and the mean absolute error was 0.18 eV (20% of the mean size) in rev-vdW-DF2, 0.33 (37%) in r²SCAN+rVV10, 0.18 (21%) in optB88-vdW and 0.27 (30%) in RPBE. These are too few for a pass.", "A lower arrangement may exist. A fragment that is no step's reactant has seldom had such a start.", "Of 161 random states and tops on covered faces, a search twice as long from another seed found one lower by over 0.1 eV for 29 (18%), by 1.12 eV at most, and only a higher one for 25. It found one for 1 of the 2 that had none.", "In 14 random cases with no spin in the narrower cells, VASP's r²SCAN+rVV10 gave the saddles' heights over their two ends within 0.008 eV of this program's on average (1.0% of their mean size), and 0.04 eV at worst."], "search": "The learned potential PET-MAD relaxed 124 starts, and then 64 changes to the lowest. Some were set aside, as it bonded to a spectator (23 starts); a spectator rose out of contact with the slab (10 starts); one of the slab's atoms left its site (6 starts); it broke up (1 start). Another learned potential relaxed the lowest again. DFT relaxed 2 of the proposed structures.", "reaction": "3 SiH4(g) → SiH3SiHSiH3* + 2.5 H2(g)", "its_energy_eV": {"covered": {"rev-vdW-DF2": -0.12, "r²SCAN+rVV10": -0.15, "optB88-vdW": -0.19, "RPBE": 1.52, "range": "1.71 eV, 345% of their mean size (0.07 eV without RPBE)", "signs": "differ, but only by RPBE's"}, "clean": {"rev-vdW-DF2": -1.08, "r²SCAN+rVV10": -1.09, "optB88-vdW": -1.12, "RPBE": -0.27}}, "rise_from_the_clean_face_eV": {"rev-vdW-DF2": 0.96, "r²SCAN+rVV10": 0.94, "optB88-vdW": 0.92, "RPBE": 1.79, "range": "0.87 eV, 75% of their mean size (0.04 eV without RPBE)", "signs": "agree"}, "in_rev-vdW-DF2": {"bonded": "Si to 1 Si", "bonded_on_the_clean_face": "Si to 1 Si", "bonds_to_the_slab_Å": {"Si5–Si(s)": [2.37]}, "own_bonds_Å": {"Si1–H2": 1.5, "Si1–H3": 1.5, "Si1–H4": 1.49, "Si1–Si5": 2.35, "Si5–H6": 1.51, "Si5–Si7": 2.35, "Si7–H8": 1.5, "Si7–H9": 1.49, "Si7–H10": 1.49}, "bader_charge_e": 0.1, "bader_charges_e": {"Si1": 1.97, "Si5": 0.63, "Si7": 1.99}, "work_function_eV": {"the_layer_alone": 5.46, "with_it": 5.22}, "wavenumbers_cm-1": "48 70 92 99 117 144 213 239 283 404 409 447 484 489 536 644 676 817 842 898 912 918 923 2064 2125 2139 2151 2157 2158 2177", "to_the_nearest_spectators_Å": ["Si7–Br(l) 3.52", "Si1–Br(l) 3.52", "H6–Br(l) 3.64"], "structure_Å": "Si1 0.00 0.00 3.21; H2 0.88 0.27 4.38; H3 -1.42 -0.03 3.68; H4 0.15 1.09 2.21; Si5 0.59 -2.09 2.30; H6 2.08 -2.06 2.07; Si7 0.24 -3.57 4.10; H8 1.19 -3.05 5.14; H9 0.57 -4.99 3.83; H10 -1.14 -3.45 4.63; Si(s) -0.01 -2.26 0.01; Br(l) -2.05 -5.63 2.41; Br(l) 3.23 0.95 2.18; Br(l) 5.70 -2.32 2.22"}, "notes_on_the_results": {"doubts": ["SiH3SiHSiH3*, with the layer, moves an atom of the slab by about 1.01 Å, so it doesn't simply lie on the face as that was cut."]}, "run_times": ["a search for a fragment's layers with the learned potential PET-MAD (102 atoms): 2,178 s on 16 vCPUs (AMD EPYC).", "anneals by molecular dynamics, and relaxations with a learned potential, and not DFT (92 atoms): 84 s on one shared H100.", "relaxations with a learned potential, and not DFT, 2 runs (92 to 102 atoms): 1 to 2 s each on one shared H100.", "rev-vdW-DF2 relaxation of a slab in our DFT code, 7 runs (92 to 102 atoms): 46 to 155 s each on 16 vCPUs (AMD EPYC, Intel Xeon).", "rev-vdW-DF2 single point on a slab in our DFT code, with a search for lower electronic states, 4 runs (92 to 102 atoms): 41 to 247 s each on 16 vCPUs (AMD EPYC, Intel Xeon).", "a search for a fragment's poses with the learned potential PET-MAD (94 atoms): 587 s on 16 vCPUs (AMD EPYC).", "a search for a fragment's poses among spectators with the learned potential PET-MAD (102 atoms): 700 s on 16 vCPUs (AMD EPYC).", "r²SCAN+rVV10 single point on a slab in our DFT code, with a search for lower electronic states, 2 runs (92 to 102 atoms): 111 to 133 s each on 16 vCPUs (AMD EPYC).", "optB88-vdW single point on a slab in our DFT code, with a search for lower electronic states, 2 runs (92 to 102 atoms): 49 to 89 s each on 16 vCPUs (AMD EPYC, Intel Xeon).", "RPBE single point on a slab in our DFT code, with a search for lower electronic states, 2 runs (92 to 102 atoms): 43 to 52 s each on 16 vCPUs (AMD EPYC, Intel Xeon).", "rev-vdW-DF2 force constants of an adsorbate by finite differences in our DFT code, 2 runs (102 atoms): 340 to 367 s each on 16 vCPUs (AMD EPYC)."]}